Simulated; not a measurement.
{"material": "amorphous SiO₂/largely crystalline HfO₂ with an oxide layer of 75% In and 25% Sr", "family": "dipole layers between amorphous silica and largely crystalline hafnia", "design": {"dopant": "In", "codopant": "Sr", "share": 25}, "added_cations_1e14_per_cm2": {"In": 5.44, "Sr": 1.81}, "method": "Learned potentials made this structure. NEP89 quenched the two films, and PET-MAD relaxed them, and then, with every mass set to 25 u, melted the middle of the stack at 5000 K, held it at 3200 K for 4.5 ps, cooled it to 1400 K in 9 ps and then to 100 K, and relaxed it. r²SCAN at 500 eV (PAW, Γ point, dipole correction) then relaxed it for up to 12 steps, towards 0.12 eV/Å. Atoms tagged 0 stayed where the potentials put them, and those tagged 2 moved as one body. The undoped stacks' and crystalline oxides' values were calculated beforehand in the DFT code, with the same PAW files. A threshold shift is the vacuum step of a blank, which is the same stack with a layer of HfO₂, less this stack's.", "check_against_measurements": "This method missed its check: for six elements, differences between mean shifts were 0.32 V off, where 0.25 was allowed and predicting no change gives 0.44. That supports a large change's direction, and not its size. The other quantities are unchecked. No measured shift was compared for In. Measured with Sr alone, in other stacks: the most negative of five caps of unknown dose (Kirsch et al., Applied Physics Letters, 2008), whose shifts were 0.25 to 0.6 V in size (Sivasubramani et al., VLSI Symposium 2007).", "limits": "There is no silicon channel, gate metal or fixed charge, and the layer was put at the interface by hand. The potentials have no explicit long-range electrostatics. PET-MAD's energies favour large dipoles more than r²SCAN's do, so it probably exaggerates differences between layers. The slab's free faces can set its gap. The melt's height is fixed by an assumed volume for each oxide, which the added thickness mostly repeats.", "note": "This is one small glass. Its step scatters from glass to glass by 0.6 to 1.2 V, depending on the layer, so only the mean of many is a prediction. A state's shares are as the DFT code divides it among the atoms, and another division would give other shares.", "zero_of_the_shifts": "The blank only adds HfO₂ to HfO₂, which should shift nothing, yet its vacuum step lies 0.26 ± 0.05 V from that of the stack with no layer, for an unknown cause. So the zero of these shifts is unsure by about that much, and those from the blank were mostly more negative than the measured ones.", "threshold_shift_of_all_cells_V": {"mean": -0.549, "standard_error": 0.076, "cells": 127, "mean_from_the_stack_with_no_layer": -0.278}, "r2SCAN": {"vacuum_step_hafnia_less_silica_eV": -1.067, "slab_gap_eV": 2.494, "highest_filled_state_shares": {"O": 0.94, "Si": 0.0, "Hf": 0.04, "Sr": 0.0, "In": 0.02}, "lowest_empty_state_shares": {"O": 0.56, "Si": 0.04, "Hf": 0.03, "Sr": 0.01, "In": 0.36}, "threshold_shift_V": -0.526, "largest_force_left_eV_per_angstrom": 0.299, "dopants": {"In": {"effective_coordination_number": 4.74, "oxygen_bond_angstrom": 2.134, "share_of_its_oxygens_on_Si": 0.32, "share_of_its_oxygens_on_Hf": 0.77}, "Sr": {"effective_coordination_number": 5.27, "oxygen_bond_angstrom": 2.57, "share_of_its_oxygens_on_Si": 0.0, "share_of_its_oxygens_on_Hf": 0.91}}, "Si_O_Si_bridges": 44, "oxygens_on_one_Si": 8, "O_O_bonds": 0}, "structure_from_the_learned_potentials": {"cell_angstrom": [10.5, 10.5, 29.0], "elements": "O O O Si O Si O Si O O O Si Si O Si O Si O O Si O O O Si Si O O O Si Si O Si O Si O Si O Si O Si O O Si O Si O O O O Si O O O O O O O O O O Si O Si O Si O O O O O Si O O O O O Hf O Hf Hf Hf Hf O O O O Hf O O Hf O O Hf O O Hf O O Hf O O O Hf O O O O Hf O Hf Hf O O O Hf O Hf O Hf O Hf O O Hf O O O O O O O O O O Hf Hf O Hf O Hf O O Hf O Sr O In In O In Sr O In O O O O In In O O O O", "tags": "0001011001011100000101101101110001101010100110110100101011000011010100011111211122112121222222122211211121212212221112121112222121121121221221121111111111111111111", "positions_angstrom": [[5.747, 2.725, 7.754], [1.735, 3.892, 5.786], [0.318, 4.396, 7.932], [6.342, 2.99, 9.273], [6.294, 5.914, 7.614], [4.376, 4.098, 11.548], [0.471, 3.952, 10.311], [0.259, 4.372, 6.305], [9.318, 0.576, 5.524], [7.409, 5.051, 12.618], [5.131, 6.697, 5.518], [9.654, 7.615, 10.771], [0.386, 5.22, 9.328], [1.029, 2.174, 11.997], [8.843, 1.992, 6.184], [10.344, 5.91, 5.902], [7.461, 5.685, 8.716], [9.013, 8.357, 6.164], [1.593, 8.544, 7.888], [6.941, 8.818, 10.962], [6.5, 4.325, 5.563], [8.356, 8.435, 10.252], [0.229, 10.293, 12.516], [5.953, 2.95, 6.165], [1.717, 7.89, 9.363], [5.733, 8.97, 9.882], [3.918, 0.04, 8.751], [9.742, 6.099, 10.145], [9.925, 7.6, 13.926], [4.314, 8.967, 9.103], [9.634, 3.344, 5.694], [9.035, 6.769, 6.366], [1.346, 0.962, 8.556], [1.315, 3.725, 11.648], [6.426, 1.804, 12.921], [6.416, 5.857, 5.985], [0.501, 8.373, 10.307], [2.049, 9.017, 6.405], [7.004, 1.811, 10.196], [10.226, 0.905, 8.587], [6.955, 6.24, 10.145], [4.352, 7.884, 7.857], [3.193, 3.701, 6.514], [1.636, 6.264, 9.232], [6.53, 6.111, 11.706], [0.735, 9.336, 5.548], [3.11, 8.381, 10.035], [4.996, 5.583, 11.824], [9.304, 1.963, 7.753], [7.384, 1.311, 11.718], [8.743, 6.346, 7.939], [9.842, 10.011, 7.86], [9.662, 6.122, 14.648], [4.4, 3.028, 5.601], [6.561, 7.696, 12.129], [3.531, 5.275, 6.995], [5.131, 3.524, 10.23], [0.79, 4.695, 12.844], [7.236, 1.981, 5.849], [2.794, 10.474, 6.513], [9.833, 9.723, 6.26], [7.792, 6.409, 5.411], [10.317, 1.1, 11.719], [8.887, 1.828, 12.208], [3.943, 6.858, 6.621], [9.912, 0.877, 10.161], [7.516, 4.09, 9.033], [9.492, 7.447, 12.366], [2.828, 7.73, 5.808], [3.059, 2.506, 7.636], [2.815, 0.906, 7.866], [7.203, 10.206, 11.73], [6.701, 6.123, 18.672], [0.606, 2.374, 17.563], [9.185, 0.958, 16.116], [3.826, 8.868, 17.396], [0.39, 5.601, 23.159], [3.77, 9.761, 13.429], [5.531, 1.818, 16.969], [0.543, 1.537, 19.436], [2.141, 8.265, 22.054], [7.389, 5.602, 23.159], [5.425, 3.542, 15.846], [2.845, 4.281, 15.318], [7.39, 6.854, 21.575], [3.98, 5.598, 18.206], [9.139, 8.265, 22.057], [5.388, 8.044, 19.916], [7.388, 4.13, 21.771], [5.636, 3.014, 22.061], [0.388, 9.38, 21.771], [9.138, 4.454, 23.586], [7.391, 0.349, 23.165], [7.387, 1.603, 21.583], [1.082, 9.836, 15.796], [0.389, 0.348, 23.165], [5.644, 9.702, 23.587], [2.139, 4.452, 23.589], [1.964, 2.612, 16.013], [1.981, 3.067, 19.962], [7.392, 9.382, 21.768], [1.068, 7.638, 14.041], [1.411, 5.73, 14.995], [9.082, 8.005, 20.006], [5.634, 1.646, 23.538], [7.068, 10.023, 18.99], [2.138, 6.894, 23.527], [9.261, 2.894, 16.606], [5.639, 6.897, 23.529], [3.888, 5.601, 23.157], [7.872, 1.244, 19.383], [3.886, 4.128, 21.769], [9.137, 9.7, 23.589], [9.141, 1.644, 23.538], [4.35, 5.314, 16.268], [9.56, 0.357, 18.789], [3.755, 9.404, 19.282], [2.137, 1.642, 23.54], [9.603, 9.578, 16.574], [5.637, 4.456, 23.583], [5.129, 5.724, 19.718], [5.309, 3.573, 19.859], [4.977, 0.844, 18.722], [2.137, 3.011, 22.064], [0.389, 6.853, 21.574], [3.89, 6.854, 21.574], [2.142, 9.699, 23.584], [7.383, 2.244, 17.705], [9.142, 6.895, 23.531], [6.058, 6.18, 15.618], [8.153, 3.512, 14.918], [0.389, 1.601, 21.582], [2.408, 0.539, 19.365], [3.312, 6.8, 15.345], [9.137, 3.013, 22.063], [3.719, 2.252, 19.424], [3.886, 1.602, 21.582], [5.642, 8.265, 22.055], [9.091, 4.737, 17.462], [3.891, 0.349, 23.164], [3.894, 9.381, 21.771], [2.362, 8.223, 19.91], [7.395, 8.12, 19.122], [0.389, 4.128, 21.772], [5.188, 8.575, 15.137], [9.174, 8.717, 14.764], [9.399, 4.323, 13.557], [1.982, 8.19, 16.801], [7.984, 8.125, 17.165], [6.342, 3.715, 13.98], [0.294, 6.471, 19.14], [2.526, 1.471, 14.546], [1.745, 9.95, 13.855], [1.24, 6.163, 16.83], [5.465, 0.604, 15.486], [4.5, 3.325, 12.975], [2.812, 4.122, 11.244], [7.843, 6.072, 16.681], [4.46, 1.176, 13.691], [0.314, 3.652, 15.302], [3.552, 2.589, 17.397], [9.295, 2.647, 19.963], [0.22, 8.473, 17.794]]}, "structure_after_r2SCAN": {"cell_angstrom": [10.5, 10.5, 29.0], "elements": "O O O Si O Si O Si O O O Si Si O Si O Si O O Si O O O Si Si O O O Si Si O Si O Si O Si O Si O Si O O Si O Si O O O O Si O O O O O O O O O O Si O Si O Si O O O O O Si O O O O O Hf O Hf Hf Hf Hf O O O O Hf O O Hf O O Hf O O Hf O O Hf O O O Hf O O O O Hf O Hf Hf O O O Hf O Hf O Hf O Hf O O Hf O O O O O O O O O O Hf Hf O Hf O Hf O O Hf O Sr O In In O In Sr O In O O O O In In O O O O", "tags": "0001011001011100000101101101110001101010100110110100101011000011010100011111211122112121222222122211211121212212221112121112222121121121221221121111111111111111111", "positions_angstrom": [[5.747, 2.725, 7.754], [1.735, 3.892, 5.786], [0.318, 4.396, 7.932], [6.314, 3.016, 9.27], [6.294, 5.914, 7.614], [4.284, 4.178, 11.448], [0.345, 3.994, 10.304], [0.259, 4.372, 6.305], [9.318, 0.576, 5.524], [7.371, 5.109, 12.452], [5.131, 6.697, 5.518], [9.61, 7.685, 10.689], [0.335, 5.253, 9.312], [0.935, 2.3, 12.026], [8.843, 1.992, 6.184], [10.344, 5.91, 5.902], [7.461, 5.685, 8.716], [9.013, 8.357, 6.164], [1.593, 8.544, 7.888], [6.919, 8.886, 10.93], [6.5, 4.325, 5.563], [8.318, 8.518, 10.183], [0.178, 10.381, 12.522], [5.953, 2.95, 6.165], [1.706, 7.9, 9.367], [5.721, 9.02, 9.85], [3.918, 0.04, 8.751], [9.694, 6.159, 10.094], [9.793, 7.788, 13.807], [4.301, 8.97, 9.096], [9.634, 3.344, 5.694], [9.035, 6.769, 6.366], [1.346, 0.962, 8.556], [1.243, 3.83, 11.617], [6.331, 1.903, 12.868], [6.416, 5.857, 5.985], [0.477, 8.422, 10.267], [2.049, 9.017, 6.405], [6.934, 1.824, 10.18], [10.226, 0.905, 8.587], [6.908, 6.316, 10.077], [4.352, 7.884, 7.857], [3.193, 3.701, 6.514], [1.601, 6.278, 9.23], [6.461, 6.183, 11.624], [0.735, 9.336, 5.548], [3.106, 8.37, 10.028], [4.924, 5.657, 11.732], [9.304, 1.963, 7.753], [7.318, 1.365, 11.718], [8.743, 6.346, 7.939], [9.842, 10.011, 7.86], [9.478, 6.338, 14.568], [4.4, 3.028, 5.601], [6.51, 7.756, 12.072], [3.531, 5.275, 6.995], [5.081, 3.597, 10.158], [0.758, 4.9, 12.748], [7.236, 1.981, 5.849], [2.794, 10.474, 6.513], [9.833, 9.723, 6.26], [7.792, 6.409, 5.411], [10.263, 1.181, 11.729], [8.816, 1.889, 12.167], [3.943, 6.858, 6.621], [9.912, 0.92, 10.156], [7.516, 4.09, 9.033], [9.42, 7.486, 12.266], [2.828, 7.73, 5.808], [3.059, 2.506, 7.636], [2.815, 0.906, 7.866], [7.156, 10.256, 11.728], [6.471, 6.223, 18.322], [0.372, 2.521, 17.323], [8.875, 1.146, 15.821], [3.521, 9.033, 17.111], [0.098, 5.723, 22.81], [3.609, 9.81, 13.322], [5.35, 1.769, 16.764], [0.313, 1.624, 19.129], [1.849, 8.387, 21.705], [7.096, 5.724, 22.81], [5.222, 3.44, 15.646], [2.663, 4.322, 15.178], [7.098, 6.976, 21.226], [3.819, 5.638, 17.89], [8.847, 8.387, 21.708], [5.165, 8.223, 19.555], [7.095, 4.252, 21.422], [5.344, 3.136, 21.712], [0.096, 9.502, 21.422], [8.845, 4.576, 23.237], [7.098, 0.471, 22.816], [7.095, 1.725, 21.234], [0.76, 10.021, 15.89], [0.097, 0.47, 22.816], [5.351, 9.824, 23.238], [1.847, 4.574, 23.24], [1.737, 2.683, 15.788], [1.716, 3.206, 19.635], [7.1, 9.505, 21.419], [0.924, 7.843, 13.98], [1.397, 5.944, 14.89], [8.728, 8.114, 19.666], [5.342, 1.768, 23.189], [6.93, 10.144, 18.296], [1.845, 7.016, 23.178], [9.031, 3.031, 16.42], [5.347, 7.019, 23.18], [3.596, 5.723, 22.808], [7.63, 1.31, 19.099], [3.593, 4.25, 21.42], [8.845, 9.822, 23.24], [8.848, 1.766, 23.189], [4.254, 5.289, 15.976], [9.361, 0.438, 18.49], [3.593, 9.6, 18.969], [1.844, 1.764, 23.191], [9.195, 9.743, 16.328], [5.344, 4.578, 23.234], [4.948, 5.812, 19.393], [5.078, 3.69, 19.552], [4.783, 0.926, 18.64], [1.845, 3.133, 21.715], [0.096, 6.975, 21.225], [3.597, 6.976, 21.225], [1.849, 9.821, 23.236], [7.154, 2.384, 17.499], [8.849, 7.017, 23.182], [5.987, 5.956, 15.116], [8.024, 3.778, 14.779], [0.096, 1.723, 21.233], [2.164, 0.677, 19.05], [3.298, 6.721, 14.965], [8.845, 3.135, 21.714], [3.462, 2.413, 19.124], [3.594, 1.724, 21.233], [5.35, 8.387, 21.706], [8.867, 4.89, 17.274], [3.599, 0.471, 22.816], [3.601, 9.503, 21.422], [2.06, 8.423, 19.436], [7.108, 8.224, 18.662], [0.097, 4.25, 21.423], [5.031, 8.57, 14.953], [8.969, 8.953, 14.481], [9.332, 4.532, 13.422], [1.505, 8.423, 17.187], [7.444, 8.216, 16.626], [6.218, 3.883, 13.857], [-0.236, 6.235, 18.858], [2.399, 1.5, 14.411], [1.624, 9.997, 13.954], [1.231, 6.342, 16.737], [5.33, 0.546, 15.314], [4.373, 3.393, 12.862], [2.724, 4.192, 11.109], [7.793, 6.201, 16.186], [4.341, 1.218, 13.546], [0.125, 3.779, 15.103], [3.352, 2.546, 17.13], [9.025, 2.754, 19.606], [-0.503, 8.258, 17.395]]}, "run_times": ["melt and quench of 2 cells with the learned potential PET-MAD, 64 runs (163 atoms): 2,027 to 4,912 s each on 4 vCPUs (AMD EPYC, Intel Xeon).", "r²SCAN relaxation, 127 runs (163 atoms): 136 to 1,043 s each on 16 vCPUs (AMD EPYC, Intel Xeon).", "HSE06 single point, 4 runs (163 atoms): 420 to 833 s each on 16 vCPUs (AMD EPYC, Intel Xeon)."]}